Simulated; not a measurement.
{"material": "amorphous SiO₂/largely crystalline HfO₂ with an oxide layer of Cs, at 3.6×10¹⁴ cations/cm²", "family": "thinner and thicker dipole layers between amorphous silica and largely crystalline hafnia", "design": {"dopant": "Cs", "codopant": null, "share": 50, "cations": 4}, "added_cations_1e14_per_cm2": {"Cs": 3.63}, "method": "Learned potentials made this structure. NEP89 quenched the two films, and PET-MAD relaxed them, and then, with every mass set to 25 u, melted the middle of the stack at 5000 K, held it at 3200 K for 4.5 ps, cooled it to 1400 K in 9 ps and then to 100 K, and relaxed it. r²SCAN at 500 eV (PAW, Γ point, dipole correction) then relaxed it for up to 12 steps, towards 0.12 eV/Å. Atoms tagged 0 stayed where the potentials put them, and those tagged 2 moved as one body. The undoped stacks' and crystalline oxides' values were calculated beforehand in the DFT code, with the same PAW files. A threshold shift is the vacuum step of a blank, which is the same stack with a layer of HfO₂, less this stack's. The blank's layer has as many cations as this one. What HSE06 adds to the blank is taken from a blank with eight. No cell was tested for whether bonds still join the silica to the hafnia.", "check_against_measurements": "At this dose the method failed its check. With La, Al and Y, mean shifts from the blank were 0.165 V off, where predicting no shift gives 0.166, though the three came out in the measured order. From the stack with no layer, which wasn't the check's zero, they were 0.05 V off. The measured values were interpolated or scaled from other doses, and the other elements and quantities are unchecked at this one. No measured shift was compared for Cs.", "limits": "There is no silicon channel, gate metal or fixed charge, and the layer was put at the interface by hand. The potentials have no explicit long-range electrostatics. PET-MAD's energies favour large dipoles more than r²SCAN's do, so it probably exaggerates differences between layers. The slab's free faces can set its gap. The melt's height is fixed by an assumed volume for each oxide, which the added thickness mostly repeats.", "note": "This is one small glass. Its step scatters from glass to glass by 0.6 to 1.2 V, depending on the layer, so only the mean of many is a prediction. A state's shares are as the DFT code divides it among the atoms, and another division would give other shares.", "zero_of_the_shifts": "The blank only adds HfO₂ to HfO₂, which should shift nothing, yet its vacuum step lies 0.21 ± 0.05 V from that of the stack with no layer, for an unknown cause. So the zero of these shifts is unsure by about that much, and those from the blank were mostly more negative than the measured ones.", "threshold_shift_of_all_cells_V": {"mean": -1.535, "standard_error": 0.116, "cells": 126, "mean_from_the_stack_with_no_layer": -1.317}, "r2SCAN": {"vacuum_step_hafnia_less_silica_eV": -0.136, "slab_gap_eV": 3.936, "highest_filled_state_shares": {"Si": 0.0, "O": 0.95, "Hf": 0.05, "Cs": 0.0}, "lowest_empty_state_shares": {"Si": 0.0, "O": 0.46, "Hf": 0.54, "Cs": 0.0}, "threshold_shift_V": -0.363, "largest_force_left_eV_per_angstrom": 0.095, "dopants": {"Cs": {"effective_coordination_number": 6.78, "oxygen_bond_angstrom": 3.149, "share_of_its_oxygens_on_Si": 0.59, "share_of_its_oxygens_on_Hf": 0.59}}, "Si_O_Si_bridges": 46, "oxygens_on_one_Si": 5, "O_O_bonds": 0}, "structure_from_the_learned_potentials": {"cell_angstrom": [10.5, 10.5, 29.0], "elements": "Si O O Si Si Si Si O O Si Si O Si O O O O O O Si O O Si O O O O Si O Si O Si O O O O O O Si O O O Si O Si O Si Si O Si O Si Si O O Si O O O O O O O Si O Si O O O O O O O O O O Hf O O O O O O Hf Hf O Hf Hf Hf Hf O Hf O O Hf Hf Hf O O O O O O Hf Hf O O O O O O O Hf O O Hf O O O O O Hf O Hf O O O O O O O Hf O Hf O Hf Hf O O O Hf O Hf Hf O Cs Cs Cs Cs O", "tags": "111001111100101010001101100110101000101010111000011100101001101101110101111211211211111112111211211121221121112122111221211122121221121121112211111111", "positions_angstrom": [[1.313, 9.788, 12.796], [3.978, 4.21, 10.715], [3.429, 1.758, 10.156], [3.596, 3.694, 6.417], [5.059, 10.08, 8.237], [7.404, 4.783, 11.797], [3.972, 2.515, 14.129], [10.296, 9.724, 12.155], [1.27, 10.227, 14.35], [2.277, 7.226, 11.406], [6.963, 6.134, 8.004], [6.933, 4.547, 8.295], [10.229, 9.139, 10.6], [4.485, 0.013, 5.026], [3.408, 6.252, 12.443], [4.47, 0.942, 7.541], [2.001, 0.496, 11.934], [0.477, 1.61, 7.684], [4.698, 9.013, 7.089], [1.615, 8.083, 6.876], [3.893, 4.083, 13.623], [10.15, 5.725, 9.16], [4.222, 6.594, 6.37], [10.441, 4.011, 11.243], [7.685, 3.719, 10.609], [10.227, 4.294, 7.026], [6.672, 10.283, 8.403], [4.662, 8.865, 10.935], [5.872, 4.949, 12.279], [5.058, 1.201, 6.023], [8.384, 4.243, 12.971], [3.952, 9.093, 5.625], [10.12, 10.378, 9.54], [4.401, 7.62, 5.089], [2.312, 8.982, 5.666], [0.42, 6.954, 6.803], [10.318, 2.563, 13.539], [8.428, 6.353, 7.302], [4.178, 3.105, 9.516], [5.656, 6.439, 7.112], [0.96, 8.126, 10.469], [4.059, 3.789, 7.964], [3.508, 0.946, 11.586], [4.284, 1.871, 12.648], [7.123, 3.226, 9.166], [4.502, 2.638, 5.573], [7.608, 0.792, 7.504], [0.862, 3.185, 7.501], [8.03, 2.126, 8.376], [7.421, 7.595, 10.64], [2.042, 8.332, 12.674], [0.697, 4.824, 10.04], [9.959, 5.845, 7.542], [2.048, 3.235, 6.401], [8.702, 8.531, 10.577], [10.395, 0.1, 7.938], [6.816, 7.12, 9.25], [1.39, 3.783, 8.928], [3.802, 5.15, 5.768], [4.508, 9.795, 9.645], [4.337, 10.041, 11.997], [8.996, 0.065, 7.075], [0.212, 5.198, 13.651], [4.198, 4.876, 12.21], [0.916, 9.347, 7.677], [10.045, 3.982, 12.835], [5.712, 2.554, 9.519], [6.162, 8.356, 11.361], [6.688, 1.162, 6.188], [1.718, 5.808, 10.76], [2.917, 7.122, 7.284], [7.891, 6.302, 11.496], [5.604, 2.097, 19.317], [0.628, 6.974, 19.139], [9.006, 7.702, 20.19], [6.739, 0.341, 23.974], [5.261, 2.368, 17.146], [1.086, 0.746, 17.016], [8.669, 6.117, 22.333], [9.489, 2.496, 16.479], [9.815, 10.086, 19.181], [9.933, 4.077, 21.592], [5.23, 2.086, 15.086], [9.177, 0.65, 17.634], [0.651, 5.657, 15.544], [9.467, 5.583, 16.624], [2.678, 0.404, 18.289], [5.569, 6.819, 19.157], [0.177, 2.447, 20.501], [5.267, 5.917, 22.843], [7.164, 6.562, 18.063], [5.604, 2.465, 21.214], [3.676, 5.257, 19.145], [3.58, 9.509, 22.801], [5.83, 10.403, 19.155], [10.302, 6.005, 20.914], [7.606, 7.695, 21.627], [4.344, 4.065, 16.671], [9.621, 0.177, 15.608], [9.451, 8.55, 17.013], [6.651, 4.919, 23.817], [1.237, 3.736, 16.107], [0.371, 7.618, 22.097], [5.499, 9.96, 22.783], [2.559, 7.262, 18.525], [6.339, 8.544, 19.916], [7.413, 2.784, 21.884], [6.185, 6.174, 21.06], [9.221, 5.174, 19.26], [3.386, 7.68, 20.354], [1.991, 2.58, 21.718], [4.632, 0.235, 17.509], [2.743, 0.652, 21.546], [6.065, 7.988, 22.953], [0.77, 7.584, 15.135], [9.124, 7.021, 18.227], [2.128, 6.024, 16.938], [6.384, 0.373, 21.166], [4.625, 4.204, 21.82], [6.931, 3.504, 17.341], [3.513, 6.649, 23.345], [2.81, 4.246, 20.766], [2.607, 1.974, 14.742], [0.588, 9.275, 16.122], [8.548, 9.375, 22.245], [9.892, 0.909, 21.688], [4.445, 7.596, 17.785], [8.904, 2.504, 23.923], [3.303, 2.28, 18.03], [1.84, 5.743, 21.311], [4.46, 1.395, 22.37], [0.619, 1.845, 15.273], [2.082, 8.991, 17.568], [8.181, 1.033, 22.804], [3.87, 10.494, 20.002], [10.166, 9.437, 21.006], [8.305, 4.16, 23.018], [9.3, 2.311, 19.019], [1.513, 0.963, 19.847], [1.412, 3.761, 19.346], [2.463, 7.776, 22.101], [1.458, 9.707, 21.849], [8.776, 3.854, 17.753], [2.611, 4.115, 17.572], [7.245, 0.426, 17.832], [8.614, 7.97, 13.966], [4.223, 9.144, 15.044], [7.603, 1.218, 13.096], [6.083, 5.618, 15.378], [3.586, 7.761, 10.569]]}, "structure_after_r2SCAN": {"cell_angstrom": [10.5, 10.5, 29.0], "elements": "Si O O Si Si Si Si O O Si Si O Si O O O O O O Si O O Si O O O O Si O Si O Si O O O O O O Si O O O Si O Si O Si Si O Si O Si Si O O Si O O O O O O O Si O Si O O O O O O O O O O Hf O O O O O O Hf Hf O Hf Hf Hf Hf O Hf O O Hf Hf Hf O O O O O O Hf Hf O O O O O O O Hf O O Hf O O O O O Hf O Hf O O O O O O O Hf O Hf O Hf Hf O O O Hf O Hf Hf O Cs Cs Cs Cs O", "tags": "111001111100101010001101100110101000101010111000011100101001101101110101111211211211111112111211211121221121112122111221211122121221121121112211111111", "positions_angstrom": [[1.271, 9.796, 12.786], [3.962, 4.228, 10.683], [3.407, 1.764, 10.136], [3.596, 3.694, 6.417], [5.059, 10.08, 8.237], [7.384, 4.793, 11.782], [3.883, 2.567, 14.099], [10.258, 9.707, 12.142], [1.222, 10.269, 14.326], [2.268, 7.252, 11.387], [6.963, 6.134, 8.004], [6.933, 4.547, 8.295], [10.212, 9.138, 10.586], [4.485, 0.013, 5.026], [3.43, 6.298, 12.399], [4.47, 0.942, 7.541], [1.96, 0.475, 11.888], [0.477, 1.61, 7.684], [4.698, 9.013, 7.089], [1.615, 8.083, 6.876], [3.835, 4.125, 13.579], [10.154, 5.737, 9.152], [4.222, 6.594, 6.37], [10.414, 4.026, 11.207], [7.674, 3.726, 10.6], [10.227, 4.294, 7.026], [6.672, 10.283, 8.403], [4.645, 8.885, 10.938], [5.852, 4.938, 12.256], [5.058, 1.201, 6.023], [8.356, 4.263, 12.958], [3.952, 9.093, 5.625], [10.119, 10.384, 9.533], [4.401, 7.62, 5.089], [2.312, 8.982, 5.666], [0.42, 6.954, 6.803], [10.271, 2.581, 13.464], [8.428, 6.353, 7.302], [4.169, 3.103, 9.512], [5.656, 6.439, 7.112], [0.95, 8.139, 10.446], [4.059, 3.789, 7.964], [3.463, 0.948, 11.568], [4.192, 1.896, 12.634], [7.115, 3.224, 9.166], [4.502, 2.638, 5.573], [7.608, 0.792, 7.504], [0.862, 3.185, 7.501], [8.03, 2.126, 8.376], [7.402, 7.605, 10.628], [2.015, 8.343, 12.664], [0.699, 4.836, 10.031], [9.959, 5.845, 7.542], [2.048, 3.235, 6.401], [8.69, 8.525, 10.524], [10.395, 0.1, 7.938], [6.791, 7.118, 9.245], [1.39, 3.783, 8.928], [3.802, 5.15, 5.768], [4.517, 9.823, 9.65], [4.316, 10.06, 11.998], [8.996, 0.065, 7.075], [0.178, 5.232, 13.594], [4.18, 4.899, 12.174], [0.916, 9.347, 7.677], [10.011, 4.012, 12.791], [5.703, 2.549, 9.508], [6.148, 8.369, 11.357], [6.688, 1.162, 6.188], [1.71, 5.823, 10.76], [2.917, 7.122, 7.284], [7.868, 6.314, 11.484], [5.44, 2.223, 19.256], [0.476, 7.086, 19.042], [8.86, 7.823, 20.114], [6.591, 0.46, 23.897], [5.135, 2.47, 17.104], [0.925, 0.846, 16.972], [8.521, 6.236, 22.257], [9.348, 2.625, 16.384], [9.646, 10.204, 19.108], [9.785, 4.196, 21.516], [5.138, 2.153, 15.056], [9.027, 0.779, 17.564], [0.52, 5.759, 15.487], [9.329, 5.708, 16.548], [2.533, 0.522, 18.223], [5.412, 6.927, 19.096], [0.033, 2.561, 20.426], [5.119, 6.036, 22.767], [7.016, 6.673, 18.018], [5.457, 2.589, 21.151], [3.527, 5.378, 19.08], [3.432, 9.627, 22.725], [5.683, 10.514, 19.094], [10.149, 6.117, 20.845], [7.458, 7.814, 21.551], [4.227, 4.167, 16.606], [9.505, 0.29, 15.526], [9.278, 8.671, 16.936], [6.504, 5.037, 23.741], [1.111, 3.835, 16.058], [0.224, 7.737, 22.021], [5.351, 10.078, 22.707], [2.411, 7.373, 18.447], [6.177, 8.66, 19.85], [7.265, 2.902, 21.808], [6.036, 6.286, 20.979], [9.08, 5.286, 19.184], [3.235, 7.806, 20.276], [1.843, 2.699, 21.642], [4.487, 0.336, 17.448], [2.596, 0.771, 21.47], [5.917, 8.107, 22.877], [0.575, 7.682, 15.072], [8.976, 7.142, 18.16], [2.005, 6.135, 16.852], [6.237, 0.492, 21.09], [4.477, 4.323, 21.744], [6.8, 3.612, 17.273], [3.365, 6.767, 23.269], [2.662, 4.367, 20.704], [2.513, 2.063, 14.724], [0.437, 9.372, 16.072], [8.4, 9.493, 22.168], [9.744, 1.028, 21.612], [4.301, 7.698, 17.705], [8.756, 2.623, 23.846], [3.15, 2.386, 17.953], [1.692, 5.862, 21.235], [4.312, 1.513, 22.294], [0.521, 1.958, 15.245], [1.946, 9.099, 17.499], [8.034, 1.152, 22.728], [3.73, 10.612, 19.928], [10.02, 9.559, 20.939], [8.158, 4.279, 22.942], [9.167, 2.432, 18.93], [1.359, 1.07, 19.778], [1.276, 3.875, 19.277], [2.315, 7.895, 22.025], [1.31, 9.826, 21.773], [8.641, 3.977, 17.67], [2.491, 4.227, 17.508], [7.091, 0.575, 17.762], [8.45, 8.117, 13.932], [4.109, 9.16, 15.046], [7.502, 1.325, 13.317], [5.954, 5.733, 15.325], [3.562, 7.801, 10.531]]}, "run_times": ["melt and quench of 2 cells with the learned potential PET-MAD, 64 runs (150 atoms): 2,106 to 4,467 s each on 4 vCPUs (AMD EPYC, Intel Xeon).", "r²SCAN relaxation, 127 runs (150 atoms): 109 to 1,030 s each on 16 vCPUs (AMD EPYC, Intel Xeon).", "HSE06 single point, 4 runs (150 atoms): 405 to 669 s each on 16 vCPUs (AMD EPYC, Intel Xeon)."]}